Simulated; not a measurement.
{"formula": "AgSe3I", "space_group": "Pmna", "property": "refractive index and optical absorption", "method": {"name": "r²SCAN+rVV10 by independent particles, moved to HSE06's gap, without excitons, local fields, phonons or spin–orbit coupling", "program": "dft", "known_error": "In our tests on 54 crystals with direct gaps over 1.2 eV, it missed the refractive index measured below the gap by 3% on average, while Abbe numbers were about a quarter too high, and absorption near the edge was often only half the measured."}, "notes": ["Local fields, which are strong in a molecule or a molecular ion, would lower the index most along its bonds, and can halve the birefringence. If p, d or f levels of I form a band edge, spin–orbit coupling mixes them, which can brighten a weak or forbidden transition, though not one that parity forbids, and can shrink the spread between polarisations.", "The onsets share the error of HSE06's gap. In our tests on 80 compounds of Cu or Ag, HSE06 missed the measured gap by 0.35 eV on average, and was usually too narrow.", "Coordinates of k are in the reciprocal axes of the conventional cell.", "The remaining notes are on the crystal's structure and ground state.", "r²SCAN+rVV10 puts Cu's and Ag's filled d levels too high, so such a compound's gap is typically 0.6 to 1.1 eV too narrow, and can close."], "caution": "Some of these results are doubtful; see the notes after them.", "values": {"refractive_index_at_long_wavelengths": 2.72, "electronic_permittivity": 7.39, "refractive_index_at_589_nm": 3.07, "refractive_index_at_589_nm_by_polarisation": {"along a": 3.11, "along b": 2.67, "along c": 3.38}, "birefringence_at_long_wavelengths": 0.513, "birefringence_at_589_nm": 0.718, "abbe_number": null, "onset_of_direct_absorption_at_1_per_μm_eV": 2.53, "onset_above_band_gap_eV": 0.32, "onset_of_direct_absorption_at_10_per_μm_eV": 2.84, "direct_absorption_at_589_nm_per_μm": 0, "efficiency_of_an_ideal_solar_cell_0.5_μm_thick_by_direct_absorption_percent": 12.2}, "structure": {"cell": {"a": 14.941, "b": 4.618, "c": 8.26}, "sites": [["Ag", "4g", 0.25, 0.3061, 0.25], ["Se", "4h", 0, 0.3992, 0.2376], ["Se", "8i", 0.1194, 0.3698, 0.6263], ["I", "4e", 0.162, 0, 0]], "relaxed_in": "r²SCAN+rVV10", "starting_structure": "a calculated one from the Materials Project"}, "ground_state": {"method": "r²SCAN+rVV10", "program": "dft", "energy_above_hull_meV_per_atom": 0, "magnetic_order": "none"}, "notes_on_the_results": {"notes": ["Every transition is moved up by 0.66 eV, which makes the least direct gap 2.22 eV, as in HSE06. That is also its band gap, to within 0.02 eV.", "The transition across r²SCAN+rVV10's least direct gap, at the zone-boundary point k = (0.5, 0.5, 0), is weak: its Kane energy 2|p|²/m is 0.06 eV, as a mean over polarisations (0.00 along a, 0.12 along b and 0.04 along c). Several states lie at each end, and the Kane energy is summed over those at one end. The first transition at that point whose mean Kane energy is 1 eV or more lies 0.46 eV higher.", "Direct absorption that is under 1 per μm, but can still matter in a thick piece, begins at the least direct gap of 2.22 eV.", "Some polarisation reaches 1 per μm at 2.40 eV, and at 2.69 eV all of them do, a spread of 0.28 eV. By axis, it is first reached at 2.69 eV along a, 2.54 eV along b and 2.40 eV along c.", "Up to 9 eV, the mean ε₂, smoothed by 0.1 eV, has peaks of 12 at 4.0 eV, 5.4 at 5.8 eV and 7.7 at 8.3 eV.", "The mean index rises by 0.4544 from 656 to 486 nm, for an Abbe number of 4.6, which doesn't count, since the crystal absorbs at or near those wavelengths.", "Sunlight (AM1.5G) offers 10.5 mA/cm² above the band gap of 2.21 eV, of which a film 500 nm thick on a mirror, with no reflection at its front, absorbs 7.0. With only the radiative loss of a perfect absorber with that gap, a film's efficiency would be 12.2%.", "Spin–orbit coupling, which is left out, narrows the least direct gap by 0.06 eV, and may move the onsets by as much."]}, "run_times": {"this_property": ["HSE06 single point with band energies (20 atoms, 20 k-points, bands at 9 k-points): 49 s on 32 vCPUs (Intel Xeon).", "r²SCAN+rVV10 single point with independent-particle optics (20 atoms, 30 k-points, 269 bands, k·p interpolation between the k-points): 7.1 min on 4 vCPUs (Intel Xeon).", "r²SCAN+rVV10 single point with independent-particle optics (20 atoms, 30 k-points, 1 k-point for the optics, 37 empty bands): 2.8 min on 4 vCPUs (Intel Xeon).", "Together these used 65 vCPU-minutes."]}}